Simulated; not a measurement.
{"series": "Wet etching by water, with 1 further water molecule: Si(SiH₃)–SiH₃, with H or F on the centre", "what_changes": "the number of F groups on the centre", "about": "These values are gathered from the members' own records, and the series may have further members that aren't given here. A pair of members is compared in the methods that have both. The methods disagree on it if two put it in opposite orders, each by more than any stated margin, and it's otherwise too close to tell if one is within that margin. Signs are counted likewise. A percentage is null where the mean size is within the margin. Agreement between methods doesn't show that they're right.", "quantities": [{"quantity": "the free-energy barrier at 25 °C, in kJ/mol, as the largest rise from the separate reactants, their complex or an intermediate", "methods_and_checks": ["Each cluster is a free molecule, whose name gives the bond that breaks after a dash, or as atoms 1 and 2 of its SMILES, and one step's rate isn't a film's etch rate. The functionals' values are def2-TZVPD single points by PySCF 2.15.1, in SMD water unless another continuum is named, on B3LYP-D4's structures, which a learned potential proposed, and with B3LYP-D4's vibrations. Any CCSD(T) is Psi4 1.11's DLPNO, with MP2's correction to the basis limit and ωB97M-V's solvation. The separate reactants are the cluster alone, and the etchant with its waters, each at 1 mol/L but for water, which is pure. Every method's barrier is along the path whose top is the lowest found by ωB97M-V, though it may start from a minimum beside that path, and every method's highest free energy is on that same path, which needn't be the lowest by the other methods. These calculations missed their check against measurements. ωB97M-V's barriers are 13 kJ/mol (17%) off on average for molecules in water, and order 49 of 53 clearly different pairs rightly, but its differences are about as far off as the measured ones are large. Against films' etch rates it's 27 kJ/mol (30%) off for Si, Ge and their compounds, and 44 (54%) too low for metals' oxides. It orders only 24 of 35 clear pairs of films rightly, and wrongly makes nitride faster than silica in dilute HF, and Ge slower than Si in H₂O₂."], "members": [{"member": "SiH₂(SiH₃)–SiH₃", "note": "Direct.", "ωB97M-V": 158.5, "PBE0-D3(BJ)": 156.1, "r²SCAN-D4": 154.2, "LC-ωPBE-D3(BJ)": 172.7, "CCSD(T)": 172.7, "ωB97M-V in C-PCM": 161.5}, {"member": "Si(SiH₃)F₂–SiH₃", "note": "Direct.", "ωB97M-V": 107.1, "PBE0-D3(BJ)": 108.3, "r²SCAN-D4": 101.9, "LC-ωPBE-D3(BJ)": 123.3, "CCSD(T)": 121.4, "ωB97M-V in C-PCM": 120.3}], "agreement": {"margin": 4.0, "all methods": {"on_each_member's_sign": {"agree": 2, "disagree": 0}, "on_each_pair's_order": {"agree": 1, "disagree": 0}}, "PBE0-D3(BJ) against ωB97M-V": {"on_each_member's_sign": {"agree": 2, "disagree": 0}, "on_each_pair's_order": {"agree": 1, "disagree": 0}, "mean_difference": -0.6, "mean_absolute_difference_as_percent_of_the_mean_size": 1.4, "mean_absolute_difference_in_changes_between_members_as_percent_of_their_mean_size": 7.0}, "r²SCAN-D4 against ωB97M-V": {"on_each_member's_sign": {"agree": 2, "disagree": 0}, "on_each_pair's_order": {"agree": 1, "disagree": 0}, "mean_difference": -4.75, "mean_absolute_difference_as_percent_of_the_mean_size": 3.6, "mean_absolute_difference_in_changes_between_members_as_percent_of_their_mean_size": 1.8}, "LC-ωPBE-D3(BJ) against ωB97M-V": {"on_each_member's_sign": {"agree": 2, "disagree": 0}, "on_each_pair's_order": {"agree": 1, "disagree": 0}, "mean_difference": 15.2, "mean_absolute_difference_as_percent_of_the_mean_size": 11.4, "mean_absolute_difference_in_changes_between_members_as_percent_of_their_mean_size": 3.9}, "CCSD(T) against ωB97M-V": {"on_each_member's_sign": {"agree": 2, "disagree": 0}, "on_each_pair's_order": {"agree": 1, "disagree": 0}, "mean_difference": 14.2, "mean_absolute_difference_as_percent_of_the_mean_size": 10.7, "mean_absolute_difference_in_changes_between_members_as_percent_of_their_mean_size": 0.2}, "ωB97M-V in C-PCM against ωB97M-V": {"on_each_member's_sign": {"agree": 2, "disagree": 0}, "on_each_pair's_order": {"agree": 1, "disagree": 0}, "mean_difference": 8.1, "mean_absolute_difference_as_percent_of_the_mean_size": 6.1, "mean_absolute_difference_in_changes_between_members_as_percent_of_their_mean_size": 19.8}}}, {"quantity": "the path's highest free energy above the separate reactants at 25 °C, in kJ/mol", "methods_and_checks": ["Each cluster is a free molecule, whose name gives the bond that breaks after a dash, or as atoms 1 and 2 of its SMILES, and one step's rate isn't a film's etch rate. The functionals' values are def2-TZVPD single points by PySCF 2.15.1, in SMD water unless another continuum is named, on B3LYP-D4's structures, which a learned potential proposed, and with B3LYP-D4's vibrations. Any CCSD(T) is Psi4 1.11's DLPNO, with MP2's correction to the basis limit and ωB97M-V's solvation. The separate reactants are the cluster alone, and the etchant with its waters, each at 1 mol/L but for water, which is pure. Every method's barrier is along the path whose top is the lowest found by ωB97M-V, though it may start from a minimum beside that path, and every method's highest free energy is on that same path, which needn't be the lowest by the other methods. These calculations missed their check against measurements. ωB97M-V's barriers are 13 kJ/mol (17%) off on average for molecules in water, and order 49 of 53 clearly different pairs rightly, but its differences are about as far off as the measured ones are large. Against films' etch rates it's 27 kJ/mol (30%) off for Si, Ge and their compounds, and 44 (54%) too low for metals' oxides. It orders only 24 of 35 clear pairs of films rightly, and wrongly makes nitride faster than silica in dilute HF, and Ge slower than Si in H₂O₂."], "members": [{"member": "SiH₂(SiH₃)–SiH₃", "ωB97M-V": 158.5, "PBE0-D3(BJ)": 156.1, "r²SCAN-D4": 154.2, "LC-ωPBE-D3(BJ)": 172.7, "CCSD(T)": 172.7, "ωB97M-V in C-PCM": 161.5}, {"member": "Si(SiH₃)F₂–SiH₃", "ωB97M-V": 107.1, "PBE0-D3(BJ)": 108.3, "r²SCAN-D4": 101.9, "LC-ωPBE-D3(BJ)": 123.3, "CCSD(T)": 121.4, "ωB97M-V in C-PCM": 120.3}], "agreement": {"margin": 4.0, "all methods": {"on_each_member's_sign": {"agree": 2, "disagree": 0}, "on_each_pair's_order": {"agree": 1, "disagree": 0}}, "PBE0-D3(BJ) against ωB97M-V": {"on_each_member's_sign": {"agree": 2, "disagree": 0}, "on_each_pair's_order": {"agree": 1, "disagree": 0}, "mean_difference": -0.6, "mean_absolute_difference_as_percent_of_the_mean_size": 1.4, "mean_absolute_difference_in_changes_between_members_as_percent_of_their_mean_size": 7.0}, "r²SCAN-D4 against ωB97M-V": {"on_each_member's_sign": {"agree": 2, "disagree": 0}, "on_each_pair's_order": {"agree": 1, "disagree": 0}, "mean_difference": -4.75, "mean_absolute_difference_as_percent_of_the_mean_size": 3.6, "mean_absolute_difference_in_changes_between_members_as_percent_of_their_mean_size": 1.8}, "LC-ωPBE-D3(BJ) against ωB97M-V": {"on_each_member's_sign": {"agree": 2, "disagree": 0}, "on_each_pair's_order": {"agree": 1, "disagree": 0}, "mean_difference": 15.2, "mean_absolute_difference_as_percent_of_the_mean_size": 11.4, "mean_absolute_difference_in_changes_between_members_as_percent_of_their_mean_size": 3.9}, "CCSD(T) against ωB97M-V": {"on_each_member's_sign": {"agree": 2, "disagree": 0}, "on_each_pair's_order": {"agree": 1, "disagree": 0}, "mean_difference": 14.2, "mean_absolute_difference_as_percent_of_the_mean_size": 10.7, "mean_absolute_difference_in_changes_between_members_as_percent_of_their_mean_size": 0.2}, "ωB97M-V in C-PCM against ωB97M-V": {"on_each_member's_sign": {"agree": 2, "disagree": 0}, "on_each_pair's_order": {"agree": 1, "disagree": 0}, "mean_difference": 8.1, "mean_absolute_difference_as_percent_of_the_mean_size": 6.1, "mean_absolute_difference_in_changes_between_members_as_percent_of_their_mean_size": 19.8}}}, {"quantity": "the free energy of the whole reaction with the neutral reagent, between separate molecules with no explicit water at 25 °C, in kJ/mol", "methods_and_checks": ["Each cluster is a free molecule, whose name gives the bond that breaks after a dash, or as atoms 1 and 2 of its SMILES, and one step's rate isn't a film's etch rate. The functionals' values are def2-TZVPD single points by PySCF 2.15.1, in SMD water unless another continuum is named, on B3LYP-D4's structures, which a learned potential proposed, and with B3LYP-D4's vibrations. Any CCSD(T) is Psi4 1.11's DLPNO, with MP2's correction to the basis limit and ωB97M-V's solvation. The separate reactants are the cluster alone, and the etchant with its waters, each at 1 mol/L but for water, which is pure.", "Against eight measured equilibria, ωB97M-V's net reactions are 28 kJ/mol (109%) too favourable for the four in which HF replaces a borate's OH, and 6 (47%) off on average for the rest."], "members": [{"member": "SiH₂(SiH₃)–SiH₃", "ωB97M-V": -72.9, "PBE0-D3(BJ)": -51.1, "r²SCAN-D4": -63.9, "LC-ωPBE-D3(BJ)": -58.8, "CCSD(T)": -66.5, "ωB97M-V in C-PCM": -77.0}, {"member": "Si(SiH₃)F₂–SiH₃", "ωB97M-V": -133.8, "PBE0-D3(BJ)": -112.8, "r²SCAN-D4": -127.5, "LC-ωPBE-D3(BJ)": -120.1, "CCSD(T)": -129.5, "ωB97M-V in C-PCM": -138.4}], "agreement": {"margin": 4.0, "all methods": {"on_each_member's_sign": {"agree": 2, "disagree": 0}, "on_each_pair's_order": {"agree": 1, "disagree": 0}}, "PBE0-D3(BJ) against ωB97M-V": {"on_each_member's_sign": {"agree": 2, "disagree": 0}, "on_each_pair's_order": {"agree": 1, "disagree": 0}, "mean_difference": 21.4, "mean_absolute_difference_as_percent_of_the_mean_size": 20.7, "mean_absolute_difference_in_changes_between_members_as_percent_of_their_mean_size": 1.3}, "r²SCAN-D4 against ωB97M-V": {"on_each_member's_sign": {"agree": 2, "disagree": 0}, "on_each_pair's_order": {"agree": 1, "disagree": 0}, "mean_difference": 7.65, "mean_absolute_difference_as_percent_of_the_mean_size": 7.4, "mean_absolute_difference_in_changes_between_members_as_percent_of_their_mean_size": 4.4}, "LC-ωPBE-D3(BJ) against ωB97M-V": {"on_each_member's_sign": {"agree": 2, "disagree": 0}, "on_each_pair's_order": {"agree": 1, "disagree": 0}, "mean_difference": 13.9, "mean_absolute_difference_as_percent_of_the_mean_size": 13.4, "mean_absolute_difference_in_changes_between_members_as_percent_of_their_mean_size": 0.7}, "CCSD(T) against ωB97M-V": {"on_each_member's_sign": {"agree": 2, "disagree": 0}, "on_each_pair's_order": {"agree": 1, "disagree": 0}, "mean_difference": 5.35, "mean_absolute_difference_as_percent_of_the_mean_size": 5.2, "mean_absolute_difference_in_changes_between_members_as_percent_of_their_mean_size": 3.4}, "ωB97M-V in C-PCM against ωB97M-V": {"on_each_member's_sign": {"agree": 2, "disagree": 0}, "on_each_pair's_order": {"agree": 1, "disagree": 0}, "mean_difference": -4.35, "mean_absolute_difference_as_percent_of_the_mean_size": 4.2, "mean_absolute_difference_in_changes_between_members_as_percent_of_their_mean_size": 0.8}}}]}